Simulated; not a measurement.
{"formula": "Ag3Sc3TiTe8", "space_group": "R-3m", "property": "electric field gradients and quadrupole couplings", "method": {"name": "r²SCAN+rVV10", "program": "dft", "known_error": "In our tests on 74 crystals, 83 quadrupole couplings of various elements lay typically 10% from the measured ones, and within 25% four times in five, though small ones can be far off."}, "notes": ["The gradients are for atoms at rest. Vzz is the tensor's principal value of largest size. A coupling is the size of eQVzz/h, for the isotope's tabulated quadrupole moment Q (Stone, IAEA, INDC(NDS)-0833, 2021). A site's number counts its element's sites in the structure's order.", "Spin–orbit coupling is left out, which can move the gradients at and beside Te. In our tests it moved some heavy elements' by next to nothing, and Bi's in Bi₂Se₃ by over half.", "The remaining notes are on the crystal's structure and ground state.", "r²SCAN+rVV10 puts Cu's and Ag's filled d levels too high, so such a compound's gap is typically 0.6 to 1.1 eV too narrow, and can close."], "caution": "Some of these results are doubtful; see the notes after them.", "values": {"sites": {"Ag": {"Vzz_1e21_V_per_m2": 0.82, "asymmetry": 0.76}, "Sc": {"Vzz_1e21_V_per_m2": -0.65, "asymmetry": 0.2, "Vzz_axis": "at 51° to its shortest bond (to Te)", "isotope": "45Sc", "quadrupole_coupling_size_MHz": 3.44, "highest_NQR_line_MHz": 0.734}, "Ti": {"Vzz_1e21_V_per_m2": -1.33, "asymmetry": 0.0, "isotope": "49Ti", "quadrupole_coupling_size_MHz": 7.93, "highest_NQR_line_MHz": 1.7}, "Te1": {"Vzz_1e21_V_per_m2": 2.68, "asymmetry": 0.0}, "Te2": {"Vzz_1e21_V_per_m2": -1.74, "asymmetry": 0.32}}}, "structure": {"cell": {"a": 8.207, "c": 21.209}, "sites": [["Ag", "9d", 0.5, 0, 0.5], ["Sc", "9e", 0.5, 0, 0], ["Ti", "3a", 0, 0, 0], ["Te", "6c", 0, 0, 0.2524], ["Te", "18h", 0.1616, 0.8384, 0.0781]], "relaxed_in": "r²SCAN+rVV10", "starting_structure": "a calculated one from the Alexandria database"}, "ground_state": {"method": "r²SCAN+rVV10", "program": "dft", "energy_above_hull_meV_per_atom": 77, "magnetic_order": "none"}, "notes_on_the_results": {"notes": ["At Ag, Ti, Te1 and Te2, a coarser mesh of k-points may change the gradient by up to a quarter, or by 0.04 × 10²¹ V/m² where it is small.", "The remaining notes are on the crystal's structure and ground state.", "Spin–orbit coupling takes the ground state's density of states at the Fermi level from 0.06 to 0.14 per eV per atom."]}, "run_times": {"this_property": ["r²SCAN+rVV10 single point with electric field gradients, 2 runs (15 atoms): 18 s (6×6×6 k-mesh) and 21 s (448 k-points) on 16 vCPUs (AMD EPYC)."]}}